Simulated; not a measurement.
{"formula": "Sr3Fe2NbO9", "space_group": "P-3m1", "property": "Bader charges", "method": {"name": "r²SCAN+U (U = 2.5 eV on Fe), with Bader's analysis of the density", "program": "our DFT code", "known_error": "In our tests on over 100 crystals, our DFT code's and VASP's mean charges of an element differed by 0.01 e in the median, and by about 0.3 e at most, in perchlorates, where our DFT code's match a calculation with all the electrons."}, "notes": ["Sites are numbered by element in the order of the structure's list, and are given only where an element's atoms differ by 0.05 e or more.", "A Bader charge is not an oxidation state: in a salt it's usually smaller, and in an alloy it also counts how the atoms share the space.", "Our own script averages the atoms' charges, and gives any maximum of the density on a bond between two like atoms of a non-metal or metalloid to those atoms.", "Electrons between the atoms, as in an electride, count as an atom's unless the density has a maximum there.", "The remaining notes are on the crystal's structure and ground state.", "r²SCAN+U can choose the wrong magnetic order, or give one to a crystal that really has none."], "caution": "The crystal's structure or ground state is in some doubt; see the notes after the results.", "values": {"mean_charges_e": {"Sr": 1.64, "Fe": 1.97, "Nb": 2.82, "O": -1.3}, "charges_of_unlike_sites_e": {"O1": -1.26, "O2": -1.31}, "mean_basin_volumes_Å3": {"Sr": 15.7, "Fe": 7.0, "Nb": 8.6, "O": 12.6}}, "structure": {"cell": {"a": 5.559, "c": 6.838}, "sites": [["Sr", "1a", 0, 0, 0], ["Sr", "2d", "1/3", "2/3", 0.3216], ["Fe", "2d", "1/3", "2/3", 0.8391], ["Nb", "1b", 0, 0, 0.5], ["O", "3e", 0.5, 0, 0], ["O", "6i", 0.1668, 0.8332, 0.667]], "relaxed_in": "r²SCAN+U (U = 2.5 eV on Fe)", "starting_structure": "a calculated one from the Alexandria database"}, "ground_state": {"method": "r²SCAN+U", "program": "our DFT code", "energy_above_hull_meV_per_atom": 13, "magnetic_order": "ferromagnetic", "kind_of_order_is_decided_in_this_method": false}, "notes_on_the_results": {"notes": ["The remaining notes are on the crystal's structure and ground state.", "The magnetic order is undecided, since the lowest states are too close to rank with confidence.", "The Fe ions lie on a symmetry axis and, by a rough count from the net moment, may have their d level partly filled, and no run started from a Jahn–Teller distortion that alternates from ion to ion. So r²SCAN+U could have missed a gap that needs such a distortion, or an order of the orbitals or charges.", "The crystal comes out as a metal with its U, which suits insulators: a U favours moments, and an order of charges or orbitals that would open a gap can be missed."]}, "run_times": {"this_property": ["Our DFT code, r²SCAN+U single point with Bader charges (15 atoms, 1,152 k-points, spin-polarised): 45 s on 16 vCPUs (AMD EPYC)."]}}